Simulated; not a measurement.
{"formula": "BaZn2As2", "space_group": "Pnma", "property": "Seebeck coefficient against doping and temperature", "of": {"carriers": "holes"}, "method": {"name": "Boltzmann equation at a constant relaxation time, on HSE06's bands with spin–orbit coupling, as our own script fitted them to its levels and r²SCAN's", "program": "The DFT code and BoltzTraP2 26.3.1", "known_error": "In our tests on 16 doped crystals with gaps under 1 eV in r²SCAN, it missed 66 measured coefficients by 20 μV/K in the median, and nine in ten by under 70. Our checks add no k-points between the lines that a note describes, so a value can occasionally be off by several times what they show, above all where many bands cross near an edge, as in a supercell."}, "notes": ["Each mass is that of one parabolic band with as many holes and the same conductivity or Seebeck coefficient. Those are of the holes alone, and count the undoped crystal's own among them.", "The values without an axis are for grains of all orientations side by side.", "While one sign of carrier conducts, the coefficient depends on how the relaxation time changes with energy, and not on its length. The second set of values has scattering in proportion to the density of states, which in doped crystals missed measurements by more, nearly always falling short, and sometimes had the wrong sign.", "The highest power factor is sought among the dopings of 10¹⁷ to 10²¹ per cm³ that give the coefficient the carriers' own sign, and leave the Fermi level within 0.5 eV of the gap.", "Doping only moves the Fermi level in the static crystal's bands, which is crude at 10²¹ per cm³. Phonon drag and polarons are left out, and whether the crystal can be so doped or so heated isn't calculated."], "caution": "Some of these results are doubtful; see the notes after them.", "structure": {"cell": {"a": 10.032, "b": 4.246, "c": 10.874}, "sites": [["Ba", "4c", 0.247, 0.25, 0.3262], ["Zn", "4c", 0.048, 0.25, 0.6172], ["Zn", "4c", 0.099, 0.25, 0.0505], ["As", "4c", 0.3504, 0.25, 0.0399], ["As", "4c", 0.4788, 0.25, 0.6595]], "relaxed_in": "r²SCAN", "starting_structure": "a measured one from the Crystallography Open Database"}, "values": {"net_doping_per_cm3": [1e+18, 1e+19, 1e+20, 1e+21], "seebeck_coefficient_microvolt_per_K": {"300 K": [362, 183, 75, 27], "600 K": [488, 298, 148, 55], "900 K": [310, 373, 205, 82]}, "seebeck_coefficient_with_scattering_by_density_of_states_microvolt_per_K": {"300 K": [284, 109, 23, 8], "600 K": [394, 205, 66, 17], "900 K": [209, 270, 112, 28]}, "seebeck_coefficient_by_axis_microvolt_per_K": {"a": {"300 K": [353, 172, 59, 26], "600 K": [466, 275, 126, 48], "900 K": [447, 349, 182, 67]}, "b": {"300 K": [null, null, null, null], "600 K": [null, null, null, null], "900 K": [null, null, null, null]}, "c": {"300 K": [null, null, null, null], "600 K": [null, null, null, null], "900 K": [null, null, null, null]}}, "conductivity_over_relaxation_time_1e18_per_ohm_m_s": {"300 K": [null, null, 4.6, null], "600 K": [null, null, null, null], "900 K": [null, null, null, null]}, "conductivity_over_relaxation_time_by_axis_1e18_per_ohm_m_s": {"a": {"300 K": [0.16, 1.4, 7.3, 43], "600 K": [0.099, 0.94, 6.7, 41], "900 K": [0.093, 0.72, 6.0, 39]}, "b": {"300 K": [null, null, null, null], "600 K": [null, null, null, null], "900 K": [null, null, null, null]}, "c": {"300 K": [null, null, null, null], "600 K": [null, null, null, null], "900 K": [null, null, null, null]}}, "undoped_seebeck_coefficient_microvolt_per_K": {"600 K": null, "900 K": null}, "undoped_seebeck_coefficient_with_scattering_by_density_of_states_microvolt_per_K": {"600 K": null, "900 K": -178}, "undoped_seebeck_coefficient_by_axis_microvolt_per_K": {"a": {"600 K": 342, "900 K": 212}, "b": {"600 K": -537, "900 K": -393}, "c": {"600 K": null, "900 K": null}}, "undoped_conductivity_over_relaxation_time_1e18_per_ohm_m_s": {"600 K": 0.0029, "900 K": 0.057}, "undoped_conductivity_over_relaxation_time_by_axis_1e18_per_ohm_m_s": {"a": {"600 K": 0.003, "900 K": 0.051}, "b": {"600 K": 0.0045, "900 K": 0.093}, "c": {"600 K": null, "900 K": null}}, "undoped_carriers_of_each_sign_per_cm3": {"600 K": 2.1e+16, "900 K": 4.6e+17}, "fermi_level_below_the_valence_band_top_eV": {"300 K": [-0.04, 0.03, 0.15, 0.46], "600 K": [-0.16, -0.03, 0.12, 0.45], "900 K": [-0.29, -0.12, 0.08, 0.43]}, "conductivity_mass_in_electron_masses": {"300 K": [null, null, 0.61, null], "600 K": [null, null, null, null], "900 K": [null, null, null, null]}, "seebeck_mass_in_electron_masses": {"300 K": [0.36, 0.38, 0.56, 0.9], "600 K": [0.48, 0.5, 0.65, 0.93], "900 K": [0.62, 0.63, 0.72, 0.95]}, "highest_power_factor_over_relaxation_time_1e10_W_per_m_K2_s": {"300 K": null, "600 K": null, "900 K": null}, "doping_at_that_power_factor_per_cm3": {"300 K": null, "600 K": null, "900 K": null}, "seebeck_coefficient_at_that_power_factor_microvolt_per_K": {"300 K": null, "600 K": null, "900 K": null}, "with_a_coefficient_of_at_least_100_microvolt_per_K": {"highest_power_factor_over_relaxation_time_1e10_W_per_m_K2_s": {"300 K": null, "600 K": null}, "doping_at_that_power_factor_per_cm3": {"300 K": null, "600 K": null}, "seebeck_coefficient_at_that_power_factor_microvolt_per_K": {"300 K": null, "600 K": null}}, "gap_of_these_bands_eV": 0.72}, "ground_state": {"method": "r²SCAN", "program": "dft", "energy_above_hull_meV_per_atom": 0, "magnetic_order": "none"}, "notes_on_the_results": {"notes": ["The bands are r²SCAN's, corrected by a fit to HSE06's own levels at 36 k-points. Near the edges the fit misses a point that is left out of it by about 3 meV, on average.", "The bands have a gap of 0.72 eV, against a gap of 0.48 eV in r²SCAN with spin–orbit coupling. HSE06 was made self-consistent on a thin k-mesh, which can widen a narrow gap by about 0.05 eV.", "Within 0.3 eV of their top, the valence bands have maxima at Γ (one valley) and at Γ (one valley, 0.19 eV lower).", "The sums count the calculated bands' states within 1.2 eV of the band edges, with BoltzTraP2's limit on the Fermi function's argument (fd._FD_XMAX) set to 60. For the second set, our script finds the mean squared velocity at each energy in bins of 0.005 meV, on up to eight randomly shifted k-meshes.", "BoltzTraP2 interpolated the bands from 530 k-points that symmetry leaves distinct, and misses further points near the edges by about 1 meV. The crystal's lattice planes lie up to 10.9 Å apart, so each k-point near a band edge was put on a line of 16 across the zone, at right angles to those planes. As a check, the sums were repeated with lines of half as many, and with a Fourier series that is smoother from one line to the next, each time with other random shifts. That changes the given tables of Seebeck coefficients and conductivities by 5% or less, with a coefficient's size taken as at least 86 μV/K and at most 500. Any that it changes by over 5%, or doesn't give, is null, as is an axis's coefficient wherever its conductivity is. So is any mass or power factor that rests on one, or itself changes by over 10%, or whose best doping isn't settled.", "The undoped crystal's own electrons and holes change the coefficient by 10 μV/K or more up to 10¹⁸ per cm³ at 900 K, and the second set's often at heavier doping and lower temperature too. Those values hang on the gap, and on giving electrons and holes the same relaxation time.", "The undoped values hang on the gap, and the coefficient above all on the assumption that electrons and holes have the same relaxation time. At 600 K they hold only for a perfect crystal, since a real one's defects can outnumber so few carriers. At 300 K so few carriers cross the gap that they aren't given.", "The remaining notes are on the crystal's structure and ground state.", "Learned potentials relaxed some other structures of this formula and put them higher, and DFT didn't calculate them, so one may still be lower.", "At its size, the gap in r²SCAN is typically 20 to 40% too narrow, by our tests, and can be under half the real one."]}, "run_times": {"this_property": ["r²SCAN+SOC single point with band energies, 7 runs (20 atoms, 40 k-points): from 29 s (bands at 6 k-points) to 54 s (bands at 38 k-points) on 16 vCPUs (AMD EPYC), summing to 5.5 min.", "Gaussian-process model of a hybrid's correction to the bands, 3 runs: 1 to 2 s each on 4 vCPUs (AMD EPYC), summing to 5 s.", "HSE06+SOC single point with band energies, 5 runs (20 atoms, 8 k-points, bands at 6 k-points, light settings): 90 s to 1.8 min each on 32 vCPUs (AMD EPYC), summing to 8.0 min.", "r²SCAN+SOC single point with band energies, 6 runs (20 atoms, 40 k-points): from 75 s to 3.4 min (both of those: bands at 56 k-points) on 16 vCPUs (Intel Xeon), summing to 13 min.", "BoltzTraP2, band interpolation and Boltzmann transport, 3 runs (20 atoms, 14 bands): from 25 s to 31 s (both of those: 530 irreducible k-points) on 4 vCPUs (Intel Xeon), summing to 82 s.", "BoltzTraP2, band interpolation and search for valleys (20 atoms, 14 bands, 197 irreducible k-points): 8 s on 4 vCPUs (Intel Xeon).", "Together these used 9.3 vCPU-hours."]}}